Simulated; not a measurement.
{"formula": "In2Ir2O7", "space_group": "Fd-3m", "property": "Bader charges", "method": {"name": "r²SCAN, with Bader's analysis of the density", "program": "our DFT code", "known_error": "In our tests on over 100 crystals, our DFT code's and VASP's mean charges of an element differed by 0.01 e in the median, and by about 0.3 e at most, in perchlorates, where our DFT code's match a calculation with all the electrons."}, "notes": ["Sites are numbered by element in the order of the structure's list, and are given only where an element's atoms differ by 0.05 e or more.", "A Bader charge is not an oxidation state: in a salt it's usually smaller, and in an alloy it also counts how the atoms share the space.", "Our own script averages the atoms' charges, and gives any maximum of the density on a bond between two like atoms of a non-metal or metalloid to those atoms.", "Electrons between the atoms, as in an electride, count as an atom's unless the density has a maximum there.", "The values leave out spin–orbit coupling.", "The remaining notes are on the crystal's structure and ground state.", "Without a U, r²SCAN can turn an insulating oxide or halide with moments into a metal.", "The magnetic orders were compared without spin–orbit coupling, which is strong on Ir, and can change which is lowest.", "r²SCAN can give a metal moments that are too large, or that the real one lacks, and can choose the wrong order."], "caution": "The crystal's structure or ground state is in some doubt; see the notes after the results.", "values": {"mean_charges_e": {"In": 1.94, "Ir": 1.85, "O": -1.08}, "charges_of_unlike_sites_e": {"O1": -1.25, "O2": -1.06}, "mean_basin_volumes_Å3": {"In": 12.1, "Ir": 12.2, "O": 11.0}}, "structure": {"origin_choice": 2, "cell": {"a": 10.007}, "sites": [["In", "16c", 0, 0, 0], ["Ir", "16d", 0.5, 0.5, 0.5], ["O", "8a", 0.125, 0.125, 0.125], ["O", "48f", 0.4117, 0.125, 0.125]], "relaxed_in": "r²SCAN", "starting_structure": "a calculated one from the Alexandria database"}, "ground_state": {"method": "r²SCAN", "program": "our DFT code", "energy_above_hull_meV_per_atom": 42, "magnetic_order": "ferromagnetic"}, "notes_on_the_results": {"notes": ["The remaining notes are on the crystal's structure and ground state.", "The Ir ions lie on a symmetry axis and, by a rough count from the net moment, may have their d level partly filled. Uniform strains that split it led to no clearly lower state, but no run started from a Jahn–Teller distortion that alternates from ion to ion. So r²SCAN could have missed a gap that needs such a distortion, or an order of the orbitals or charges."]}, "run_times": {"this_property": ["Our DFT code, r²SCAN single point with Bader charges (22 atoms, 8×8×8 k-mesh, spin-polarised): 21 s on 16 vCPUs (AMD EPYC)."]}}